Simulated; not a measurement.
{"formula": "K8At5Br3", "space_group": "R-3m", "property": "point defect", "of": {"defect": "Se on Br's site"}, "method": {"name": "HSE06 supercell at one k-point, with the atoms held where r²SCAN+rVV10 left them after a search in PBEsol, and corrected for its size", "program": "VASP 6.6.1, with our DFT code for the band gap and the permittivities, and pydefect 0.10.1 for the correction", "known_error": "Only two deep acceptors' levels were checked, which were 0.06 and 0.13 eV deeper than measured."}, "notes": ["Charges from +1 to −1 were calculated, in a supercell of 48 atoms whose images lie 9.8 Å apart. There, at one mean-value k-point, away from Γ, VASP relaxed twelve defect structures with PBEsol, and then, with r²SCAN+rVV10, the best at each charge that the defect held. A relaxation stops, often at its first step in the second functional, once it is predicted to gain under 4 meV more in the first or 8 meV in the second, and that gain is counted. One that runs out of steps may have up to 50 meV left. The size correction (after Kumagai and Oba) uses a static permittivity of 5.1.", "The remaining notes are on the crystal's structure and ground state.", "Nearly all the compounds of At from which the hull is built are copies of like elements' compounds, so a missing competing phase is likelier than usual.", "Spin–orbit coupling, left out unless a result names it, is strong in At. In our r²SCAN tests it raised four astatides' formation energies by 0.2 eV per At atom, lowered KAtF₄'s by as much, and narrowed the astatides' gaps by up to 0.9 eV.", "The gap in r²SCAN+rVV10 is typically 20 to 30% too narrow, by our tests.", "With spin–orbit coupling a gap in r²SCAN+rVV10 is usually too narrow, so it needn't be nearer the real one than the gap without."], "caution": "Some of these results are doubtful; see the notes after them.", "structure": {"cell": {"a": 9.811, "c": 24.129}, "sites": [["K", "6c", 0, 0, 0.2579], ["K", "18h", 0.1609, 0.8391, 0.5891], ["At", "3a", 0, 0, 0], ["At", "3b", 0, 0, 0.5], ["At", "9d", 0.5, 0, 0.5], ["Br", "9e", 0.5, 0, 0]], "relaxed_in": "r²SCAN+rVV10", "starting_structure": "a guess, made by putting other elements into another crystal's structure, with its cell estimated from like compounds, by learned potentials and a fit to DFT's volumes"}, "values": {"stable_charges": null, "transition_levels": null}, "ground_state": {"method": "r²SCAN+rVV10", "program": "our DFT code", "energy_above_hull_meV_per_atom": 15, "magnetic_order": "none"}, "notes_on_the_results": {"notes": ["VASP then ran HSE06 on three of the defect's structures and on the perfect cell, with the atoms held. Those are the states that were stable in r²SCAN or might become so, and the hybrid hasn't tested any other charge. The valence-band top is the perfect cell's highest level, moved by r²SCAN's step from its k-point to the true top, and the gap of 4.0 eV is HSE06's by our DFT code. These values leave out spin–orbit coupling, which narrows the ground state's gap by 0.81 eV.", "Its levels in HSE06 aren't settled, since not every run finished soundly.", "Counting from the valence-band top, the study from r²SCAN+rVV10's energies, in the same gap, has (+1/0) at 0.29 eV; (0/−1) at 1.70 eV. Not all of that study's levels are settled.", "These further numbers aren't settled. By HSE06's own states, at 0 and −1, (0/−1) lies 1.81 eV above the valence-band top."]}, "run_times": {"this_property": ["Our DFT code, r²SCAN single point, 2 runs (16 atoms): 23 s (16 k-points) and 52 s (4×4×4 k-mesh) on 4 vCPUs (Intel Xeon).", "Our DFT code, r²SCAN single point with band energies (16 atoms, 16 k-points, bands at 26 k-points): 18 s on 16 vCPUs (Intel Xeon).", "Our DFT code, r²SCAN single point with band energies, 2 runs (16 atoms): 22 s (16 k-points, bands at 3 k-points) and 43 s (3×3×3 k-mesh, bands at 4 k-points) on 4 vCPUs (Intel Xeon).", "Our DFT code, HSE06 single point (16 atoms, 2×2×2 k-mesh): 39 s on 16 vCPUs (AMD EPYC).", "Our DFT code, r²SCAN DFPT Γ-point phonons, permittivity and Born charges with their ground state (16 atoms, 16 k-points, 144-point k-mesh for the field's response in a reduced basis): 12 min on 16 vCPUs (Intel Xeon).", "pydefect, finite-size charge corrections, 13 runs: 2 to 3 s each on 4 vCPUs, summing to 30 s.", "Its runs, timed or not, include those on the perfect crystal, and the semilocal search for the defect's structures."]}}